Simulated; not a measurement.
{"formula": "Ga7AlSb8", "space_group": "F-43m", "property": "surface energy and band edges", "of": {"face": "(1 1 1)", "terminations": ["half a plane of Ga, with 4 Sb at 0.88 Å beneath it as cut", "half a plane of Ga, with 4 Sb at 2.64 Å beneath it as cut"]}, "method": {"name": "r²SCAN+rVV10 on a slab", "program": "dft"}, "notes": ["The cut leaves half of one plane on each side, and a face that ends in a whole plane can have very different values.", "The cut breaks 12.4 Ga–Sb (2.64 to 2.65 Å) bonds per nm², for the two new faces together.", "The slab's two sides differ, so its energy and stress are their means, and any pair of numbers is in the order of the terminations.", "The slab is bare and stoichiometric. A learned potential (PET-OMat) chose its cut.", "The values leave out spin–orbit coupling.", "The remaining notes are on the crystal's structure and ground state.", "Without spin–orbit coupling, a narrow gap in r²SCAN+rVV10 of a compound of Sb, Te, Hg or Tl can be too wide as well as too narrow.", "With spin–orbit coupling a gap in r²SCAN+rVV10 is usually too narrow, so it needn't be nearer the real one than the gap without."], "caution": "Some of these results are doubtful; see the notes after them.", "structure": {"cell": {"a": 12.222}, "sites": [["Ga", "4a", 0, 0, 0], ["Ga", "24g", 0.0002, 0.25, 0.25], ["Al", "4b", 0.5, 0.5, 0.5], ["Sb", "16e", 0.3746, 0.3746, 0.3746], ["Sb", "16e", 0.875, 0.875, 0.875]], "relaxed_in": "r²SCAN+rVV10", "starting_structure": "an ordered model of a disordered alloy, made by putting other elements into a structure from the Materials Project or the Crystallography Open Database and relaxing it with the learned potential PET-OMat", "slab": {"atoms": 48, "thickness_A": 21.2, "surface_cell": {"a": 8.64, "b": 8.64, "gamma": 120.0}}}, "values": {"mean_surface_energy_J_per_m2": null, "ionisation_energy_eV": null, "electron_affinity_eV": null}, "ground_state": {"method": "r²SCAN+rVV10", "program": "dft", "energy_above_hull_meV_per_atom": 1, "magnetic_order": "none"}, "notes_on_the_results": {"notes": ["As cut, the slab has an electric field inside, from a polar cut or from charge that passes between its sides, and it wasn't relaxed. Another termination of this face needn't have one. Such a field tilts a slab's levels, and makes its energy depend on its thickness. So its figures are unreliable, and none is given as a value."], "on_the_method": {"known_error": "None applies, since it gives no value."}}, "run_times": {"this_property": ["The learned potential PET-OMat, first guess at the structure, which DFT may not use (16 atoms): 10 s on 4 vCPUs (AMD EPYC).", "The learned potential PET-OMat, screening and relaxations of candidate slabs, 4 runs (at most 128 atoms): from 62 s (1 face) to 3.8 min (7 faces) on 16 vCPUs (AMD EPYC), summing to 7.8 min.", "r²SCAN+rVV10 single point, 14 runs: from 15 s (32 atoms, 16 k-points, cell with vacuum) to 6.0 min (80 atoms, 28 k-points, cell with vacuum) on 16 vCPUs (AMD EPYC), summing to 27 min.", "r²SCAN+rVV10 single point, 5 runs: from 22 s (32 atoms, 4 k-points, cell with vacuum) to 2.7 min (16 atoms, 80 k-points) on 4 vCPUs, summing to 6.0 min.", "r²SCAN+rVV10 relaxation in a fixed cell, 4 runs (cell with vacuum): from 26 s (32 atoms, 9 k-points, 5 steps) to 1.7 min (80 atoms, 6 k-points, 5 steps) on 16 vCPUs, summing to 3.5 min.", "r²SCAN+rVV10 single point with band energies, 2 runs (cell with vacuum): 49 s (48 atoms, 16 k-points, bands at 11 k-points) and 3.7 min (80 atoms, 12 k-points, bands at 14 k-points) on 16 vCPUs (AMD EPYC).", "r²SCAN+rVV10 single point with band energies (16 atoms, 4×4×4 k-mesh, bands at 1 k-point): 14 s on 4 vCPUs (AMD EPYC).", "HSE06 single point with band energies (16 atoms, 4×4×4 k-mesh, bands at 1 k-point): 1.8 min on 16 vCPUs (AMD EPYC).", "HSE06 single point, 2 runs (4 k-points, cell with vacuum): 10 min (32 atoms) and 2.1 h (48 atoms) on 16 vCPUs.", "Together these used 49 vCPU-hours.", "These runs were for 5 cuts of its faces together."]}}